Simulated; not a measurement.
{"formula": "LiBa2AlS4", "space_group": "P2_1/m", "property": "Seebeck coefficient against doping and temperature", "of": {"carriers": "electrons"}, "method": {"name": "Boltzmann equation at a constant relaxation time, on r²SCAN's bands with spin–orbit coupling and without rVV10", "program": "The DFT code and BoltzTraP2 26.3.1", "known_error": "In our only tests with gaps over 1 eV in r²SCAN, on three oxides and TiCoSb, whose gaps reach 2.2 eV, it fell short of all 14 measured coefficients, typically by a third."}, "notes": ["BoltzTraP2 interpolated the bands from 403 k-points that symmetry leaves distinct, and misses further points near the edges by about 1 meV.", "Each mass is that of one parabolic band with as many electrons and the same conductivity or Seebeck coefficient.", "The values without an axis are for grains of all orientations side by side. In so low a symmetry the axes are the conductivity's principal ones, which are found anew at each doping and temperature.", "While one sign of carrier conducts, the coefficient depends on how the relaxation time changes with energy, and not on its length. The second set of values has scattering in proportion to the density of states, which in doped crystals missed measurements by more, nearly always falling short, and sometimes had the wrong sign.", "The highest power factor is sought among the dopings of 10¹⁷ to 10²¹ per cm³ that give the coefficient the carriers' own sign, and leave the Fermi level within 0.5 eV of the gap.", "Doping only moves the Fermi level in the static crystal's bands, which is crude at 10²¹ per cm³. Phonon drag and polarons are left out, and whether the crystal can be so doped or so heated isn't calculated.", "The remaining notes are on the crystal's structure and ground state.", "The gap in r²SCAN+rVV10 is typically 20 to 30% too narrow, by our tests."], "caution": "Some of these results are doubtful; see the notes after them.", "structure": {"cell": {"a": 7.207, "b": 6.938, "c": 8.212, "beta": 106.55}, "sites": [["Li", "2e", 0.2179, 0.25, 0.3054], ["Ba", "2e", 0.741, 0.25, 0.4355], ["Ba", "2e", 0.7604, 0.25, 0.9406], ["Al", "2e", 0.2203, 0.25, 0.8028], ["S", "2e", 0.3911, 0.25, 0.0807], ["S", "2e", 0.3998, 0.25, 0.6157], ["S", "4f", 0.0128, 0.0027, 0.7465]], "relaxed_in": "r²SCAN+rVV10", "starting_structure": "a calculated one from the Open Quantum Materials Database"}, "values": {"net_doping_per_cm3": [1e+18, 1e+19, 1e+20, 1e+21], "seebeck_coefficient_microvolt_per_K": {"300 K": [-413, -222, -73, null], "600 K": [-503, -308, -131, null], "900 K": [-557, -360, -175, null]}, "seebeck_coefficient_with_scattering_by_density_of_states_microvolt_per_K": {"300 K": [-364, -178, -48, null], "600 K": [-455, -261, -94, null], "900 K": [-507, -311, -131, null]}, "seebeck_coefficient_by_axis_microvolt_per_K": {"best conducting": {"300 K": [-414, -222, -74, null], "600 K": [-505, -309, -133, null], "900 K": [-560, -362, -178, null]}, "second": {"300 K": [-413, -222, -73, null], "600 K": [-503, -308, -131, null], "900 K": [-557, -360, -175, null]}, "third": {"300 K": [-411, -220, -71, null], "600 K": [-500, -304, -127, null], "900 K": [-551, -354, -168, null]}}, "conductivity_over_relaxation_time_1e18_per_ohm_m_s": {"300 K": [0.055, 0.55, 5.4, null], "600 K": [0.054, 0.54, 5.3, null], "900 K": [0.053, 0.53, 5.2, null]}, "conductivity_over_relaxation_time_by_axis_1e18_per_ohm_m_s": {"best conducting": {"300 K": [0.079, 0.79, 7.8, null], "600 K": [0.078, 0.78, 7.7, null], "900 K": [0.077, 0.77, 7.6, null]}, "second": {"300 K": [0.054, 0.54, 5.3, null], "600 K": [0.053, 0.53, 5.2, null], "900 K": [0.052, 0.52, 5.1, null]}, "third": {"300 K": [0.033, 0.32, 3.1, null], "600 K": [0.031, 0.31, 3.0, null], "900 K": [0.03, 0.3, 2.9, null]}}, "fermi_level_above_the_conduction_band_bottom_eV": {"300 K": [-0.06, 0.01, 0.14, null], "600 K": [-0.17, -0.05, 0.12, null], "900 K": [-0.31, -0.12, 0.1, null]}, "conductivity_mass_in_electron_masses": {"300 K": [0.51, 0.51, 0.52, null], "600 K": [0.52, 0.52, 0.53, null], "900 K": [0.53, 0.53, 0.54, null]}, "seebeck_mass_in_electron_masses": {"300 K": [0.53, 0.54, 0.54, null], "600 K": [0.54, 0.54, 0.55, null], "900 K": [0.55, 0.55, 0.55, null]}, "highest_power_factor_over_relaxation_time_1e10_W_per_m_K2_s": {"300 K": 3.3, "600 K": 9.2, "900 K": 17}, "doping_at_that_power_factor_per_cm3": {"300 K": 3e+19, "600 K": 1e+20, "900 K": 2e+20}, "seebeck_coefficient_at_that_power_factor_microvolt_per_K": {"300 K": -132, "600 K": -131, "900 K": -133}, "gap_of_these_bands_eV": 2.63}, "ground_state": {"method": "r²SCAN+rVV10", "program": "dft", "energy_above_hull_meV_per_atom": 0, "magnetic_order": "none"}, "notes_on_the_results": {"notes": ["The bands have a gap of 2.63 eV, against a gap of 2.64 eV without spin–orbit coupling.", "Within 0.3 eV of their bottom, the conduction bands have minima at the zone-boundary point k = (0.5, 0, 0) (one valley). Here k is in the reciprocal axes of the conventional cell. Valleys with a barrier of under 15 meV between them count as one.", "A null Seebeck coefficient at one doping is where the Fermi level would lie over 0.5 eV beyond the gap, which wasn't calculated."]}, "run_times": {"this_property": ["r²SCAN single point (16 atoms, 24 k-points): 8 s on 4 vCPUs (AMD EPYC).", "r²SCAN single point (16 atoms, 96 k-points): 6 s on 16 vCPUs (AMD EPYC).", "r²SCAN single point with band energies, 2 runs (16 atoms, 24 k-points): 7 s (bands at 31 k-points) and 11 s (bands at 85 k-points) on 16 vCPUs (AMD EPYC).", "r²SCAN single point with band energies (16 atoms, 24 k-points, bands at 10 k-points): 12 s on 4 vCPUs (AMD EPYC).", "r²SCAN+SOC single point with band energies, 3 runs (16 atoms, 24 k-points): from 18 s (bands at 33 k-points) to 61 s (bands at 145 k-points) on 16 vCPUs (AMD EPYC), summing to 2.0 min.", "BoltzTraP2, band interpolation and Boltzmann transport (16 atoms, 13 bands, 403 irreducible k-points): 6 s on 4 vCPUs (AMD EPYC).", "BoltzTraP2, band interpolation and search for valleys (16 atoms, 13 bands, 403 irreducible k-points): 5 s on 4 vCPUs (AMD EPYC).", "Together these used 41 vCPU-minutes."]}}